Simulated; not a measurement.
{"formula": "V3Ir", "space_group": "Pm-3n", "property": "sound speeds, the Debye temperature, and rough estimates of the thermal conductivity", "method": {"name": "Christoffel's equation for sound, starting from the crystal as relaxed in r²SCAN", "program": "VASP 6.6.1", "run_in": "r²SCAN", "by_quantity": ["Debye temperature, longitudinal speed of sound, transverse speed of sound: r²SCAN, from the elastic constants"], "in_general": "The elastic constants, from strained cells in the ground state's own method, give the speeds and the Debye temperature. Cahill's model gives the conductivity of a glass, and Slack's formula a rough one for the crystal, with no scattering calculated and the anharmonicity guessed from Poisson's ratio. In our test on 51 measured crystals, with r²SCAN's elastic constants, Slack's was typically off by a factor of 2.6, either way. The ground state's own program gives the stresses. Our own scripts fit the elastic constants to them, and apply the published formulas."}, "values": {"longitudinal_sound_speed_of_a_polycrystal_in_km/s": 6.4, "shear_sound_speed_of_a_polycrystal_in_km/s": 3.55, "Debye_mean_of_the_sound_speeds_in_km/s": 3.94, "highest_sound_speed_in_any_direction_in_km/s": 6.78, "lowest_sound_speed_in_any_direction_in_km/s": 3.26, "acoustic_impedance_of_a_polycrystal_in_MRayl": 68.2, "Debye_temperature_from_the_elastic_constants_in_K": 493, "least_lattice_thermal_conductivity_at_300_K_by_Cahill's_model_in_W/(m_K)": 1.12, "lattice_thermal_conductivity_at_300_K_by_Slack's_formula_in_W/(m_K)": null}, "structure": {"cell": {"a": 4.756}, "sites": [["V", "6c", 0.25, 0, 0.5], ["Ir", "2a", 0, 0, 0]], "relaxed_in": "r²SCAN", "starting_structure": "a measured one from the Crystallography Open Database"}, "notes_on_the_results": {"notes": ["Sound, from the elastic constants by VASP's r²SCAN: in a polycrystal 6.40 km/s lengthwise and 3.55 in shear, from a bulk modulus of 258 GPa, a shear modulus of 134 GPa and a density of 10.65 g/cm³. Its acoustic impedance is 68.2 MRayl.", "The three waves' speeds in km/s are 6.78, 3.26 and 3.26 along a. Over all directions they range from 3.26 to 6.78.", "Debye temperature: 493 K, from a mean speed of 3.94 km/s, which is over the single crystal's directions and weights the slowest waves most.", "Cahill's model gives 1.12 W/(m K) at 300 K for the conductivity that its lattice would have as a glass, which is roughly the least that it could have.", "In r²SCAN it is a metal, whose electrons carry and scatter heat, so Slack's estimate is left out."]}, "run_times": {"this_calculation": ["The learned potential PET-OMat, finite-difference Hessian to precondition DFT's relaxation, 2 runs (8 atoms): 8 to 10 s each on 4 vCPUs (AMD EPYC).", "VASP, r²SCAN relaxation in a fixed cell for the elastic constants, 2 runs (8 atoms, 14×14×14 k-mesh): 18 min (2 steps) and 26 min (3 steps) on 32 vCPUs (AMD EPYC).", "Together these used 23 vCPU-hours."]}}